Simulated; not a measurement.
{"material": "amorphous Y₀.₇Hf₀.₃O₁.₆₅ on monolayer MoSe₂", "family": "amorphous insulators on monolayer channels", "design": {"channel": "MoSe2", "host": "Y", "guest": "Hf", "share": 0.3, "nitrogen": 0}, "what": "one periodic stack of amorphous Y₀.₇Hf₀.₃O₁.₆₅ and monolayer MoSe₂, with two interfaces", "formula": "Hf13Mo12Y30H8O75Se24", "method": "A stack is periodic, with one perfect trigonal prismatic sheet of 12 formula units between the two faces of a film of the insulator. The film was melted and quenched alone by the learned potential PET-MAD, with every mass set to 25 u, and four hydrogens on each face, which extra anions balance (two H₂O in an oxide). Restraints kept it within 21 Å, the anions apart, and each hydrogen on an anion near its face. That potential, with D3's dispersion, laid the sheet on the film and set the stack's height. Then r²SCAN+rVV10 relaxed its atoms for up to about eight steps at Γ, and r²SCAN at one other k-point lined up the sheet and the film's middle by the potentials at their atoms. The insulator's edges are medians over 6 cells of the glass alone, which PET-MAD quenched and r²SCAN relaxed. They are from PBE0 with 1/ε∞ of exact exchange, in one snapshot of PET-MAD's zero-point and 300 K vibrations. The sheet is cut from the 2H crystal, as r²SCAN+rVV10 relaxes that. Its edges are the free sheet's in HSE06, each moved as spin–orbit coupling moves r²SCAN's. The code is our DFT code, but for the crystal, the spin–orbit shifts and the glass's ε∞, which are VASP's.", "check_against_measurements": {"summary": "This method failed its check, against 20 barriers for holes by photoemission on MoS₂ and WS₂ of one or more layers. A change of insulator was 1.31 eV off (root mean square), where 0.5 was allowed and predicting no change gives 1.28. The values were 1.0 eV off, and the worst, one each of TiO₂ and ZnO, 2.5 eV. Three changes of channel on silica were 0.95 eV off, against 0.57. Six conduction edges by internal photoemission were from 0.4 eV too low to 1.4 eV too high. These figures are from before hydrogen was tethered to the anions in the melt. The channel's gap, which the barrier for electrons subtracts, is unchecked, as are the density, the permittivity and the bonds.", "properties": {}}, "caveats": ["The barriers rest on the dipoles of the film's faces, which the potential and the assumed amount of hydrogen set, and the standard errors leave that out. The potential feels no long-range field, and nothing keeps a film unpolarised. So a stack's barriers are for the film's middle, between faces whose own can differ by 2 eV. An insulator that is grown on a sheet may meet it quite differently, and its screening of the sheet's gap isn't included.", "A stack has a gap if r²SCAN gives it over 0.3 eV at its one k-point. The others are averaged in, and the mean is unsound if they are the majority.", "By our own rule, a cell is partly crystallised if its cations' strongest Bragg peak is over half a perfect crystal's. Glassy ones have 0.15 to 0.4 of it, and some lie between.", "The hybrid's gaps of these glasses can miss those of real films by about 2 eV either way. Silica's is 9.9 eV against a measured 8.9 (Afanas'ev and Stesmans, 2000).", "The quick quench leaves defects in some films, such as molecules of water, or silicon with under four anions."], "this_stack": {"electron_barrier_ev": 2.952, "hole_barrier_ev": 1.141, "r2scan_gap_at_one_k_point_ev": 1.719}, "mean_of_all_stacks": {"electron_barrier_ev": 2.938, "hole_barrier_ev": 1.156, "percent_with_a_gap": 100.0}, "partly_crystallised": false, "strongest_bragg_peak_of_the_cations": 0.274, "closest_pair_across_without_hydrogen": {"atoms": "Se–O", "angstrom": 2.58}, "hydrogens_on_no_anion": 0, "oxygens_with_two_or_more_hydrogens": 0, "quench_ps": 14.1, "structure_from_learned_potential": {"lattice_angstrom": [[11.46, 0.0, 0.0], [-5.73, 9.924, 0.0], [0.0, 0.0, 23.796]], "sites_fractional": [["Mo", 0.132, 0.6411, 0.063], ["Se", 0.7966, 0.3065, 0.9941], ["Se", 0.7957, 0.3073, 0.1337], ["Mo", 0.298, 0.9744, 0.0641], ["Se", 0.9635, 0.639, 0.9943], ["Se", 0.9643, 0.6409, 0.1318], ["Mo", 0.1293, 0.1395, 0.0664], ["Se", 0.7976, 0.808, 0.9943], ["Se", 0.7995, 0.8067, 0.1331], ["Mo", 0.2952, 0.4717, 0.0635], ["Se", 0.9631, 0.1408, 0.9964], ["Se", 0.9615, 0.1401, 0.1351], ["Mo", 0.4633, 0.8069, 0.0637], ["Se", 0.1298, 0.4729, 0.9938], ["Se", 0.1295, 0.4737, 0.1322], ["Mo", 0.463, 0.306, 0.0647], ["Se", 0.1327, 0.9772, 0.9956], ["Se", 0.1302, 0.9718, 0.1346], ["Mo", 0.6309, 0.6408, 0.0644], ["Se", 0.2938, 0.3028, 0.9967], ["Se", 0.2974, 0.308, 0.1347], ["Mo", 0.7968, 0.9732, 0.0649], ["Se", 0.4636, 0.6392, 0.9942], ["Se", 0.4616, 0.6387, 0.1324], ["Mo", 0.6304, 0.1408, 0.0639], ["Se", 0.2983, 0.8084, 0.9938], ["Se", 0.2974, 0.8074, 0.1328], ["Mo", 0.7959, 0.4723, 0.0636], ["Se", 0.4637, 0.1409, 0.9942], ["Se", 0.4644, 0.1402, 0.1339], ["Mo", 0.9657, 0.8085, 0.0633], ["Se", 0.6283, 0.4736, 0.995], ["Se", 0.6309, 0.4744, 0.1338], ["Mo", 0.9622, 0.3074, 0.0644], ["Se", 0.631, 0.9736, 0.9946], ["Se", 0.6292, 0.9727, 0.1335], ["O", 0.1772, 0.5235, 0.7068], ["Y", 0.8418, 0.703, 0.7312], ["O", 0.6366, 0.7662, 0.2249], ["Y", 0.7527, 0.7685, 0.6069], ["O", 0.6845, 0.3555, 0.3971], ["Y", 0.4345, 0.2182, 0.5704], ["O", 0.7202, 0.3429, 0.7236], ["O", 0.6974, 0.0188, 0.2906], ["O", 0.2965, 0.0763, 0.3686], ["O", 0.0315, 0.3933, 0.5202], ["Y", 0.7977, 0.8996, 0.2762], ["O", 0.1964, 0.4995, 0.3643], ["O", 0.4269, 0.4829, 0.3077], ["O", 0.4888, 0.3082, 0.7947], ["O", 0.4483, 0.1322, 0.4834], ["Y", 0.5086, 0.2234, 0.3471], ["Y", 0.1276, 0.7788, 0.7993], ["Y", 0.5826, 0.5149, 0.8413], ["Y", 0.0102, 0.2406, 0.8111], ["O", 0.6067, 0.3473, 0.625], ["O", 0.9737, 0.0511, 0.3423], ["O", 0.7488, 0.8321, 0.7082], ["O", 0.8418, 0.3327, 0.6289], ["Hf", 0.0512, 0.0331, 0.5791], ["O", 0.6807, 0.0821, 0.5345], ["O", 0.9044, 0.2534, 0.4264], ["Hf", 0.2946, 0.1446, 0.4503], ["Y", 0.5282, 0.428, 0.6947], ["Y", 0.3158, 0.8791, 0.4166], ["Y", 0.2645, 0.0692, 0.7116], ["Y", 0.7382, 0.7629, 0.4072], ["Y", 0.2044, 0.6253, 0.5372], ["O", 0.8628, 0.7608, 0.3256], ["O", 0.5901, 0.0074, 0.8099], ["Y", 0.8019, 0.4925, 0.5839], ["O", 0.699, 0.36, 0.5105], ["Hf", 0.8449, 0.0365, 0.7001], ["O", 0.1744, 0.2363, 0.4318], ["O", 0.3827, 0.3839, 0.8839], ["O", 0.0311, 0.8174, 0.8762], ["O", 0.2899, 0.7424, 0.8114], ["O", 0.5559, 0.5858, 0.63], ["O", 0.1719, 0.9308, 0.4531], ["O", 0.3035, 0.0041, 0.809], ["O", 0.3123, 0.7739, 0.6078], ["Hf", 0.3114, 0.5846, 0.7816], ["Y", 0.4936, 0.5821, 0.5355], ["Hf", 0.0635, 0.4531, 0.4316], ["Y", 0.348, 0.4494, 0.3986], ["O", 0.8547, 0.6648, 0.6445], ["Y", 0.0667, 0.9253, 0.3607], ["O", 0.6567, 0.56, 0.7584], ["O", 0.4294, 0.3733, 0.5131], ["O", 0.1239, 0.9608, 0.6408], ["O", 0.482, 0.6397, 0.8255], ["Hf", 0.5982, 0.9373, 0.3566], ["O", 0.9779, 0.1147, 0.5111], ["O", 0.6951, 0.4039, 0.8691], ["O", 0.4647, 0.7866, 0.7318], ["Hf", 0.627, 0.4525, 0.46], ["O", 0.5639, 0.7948, 0.5804], ["O", 0.1891, 0.4279, 0.8255], ["Y", 0.4647, 0.677, 0.2739], ["Hf", 0.94, 0.9173, 0.837], ["Y", 0.1966, 0.3278, 0.6855], ["O", 0.7013, 0.5959, 0.5329], ["O", 0.0164, 0.8872, 0.7703], ["O", 0.9361, 0.8503, 0.5508], ["Y", 0.301, 0.1922, 0.8348], ["Hf", 0.42, 0.9263, 0.7656], ["Y", 0.9879, 0.7494, 0.4859], ["O", 0.0263, 0.6469, 0.5651], ["O", 0.384, 0.4984, 0.7207], ["O", 0.5371, 0.0627, 0.3879], ["O", 0.986, 0.5795, 0.2684], ["O", 0.2656, 0.5085, 0.4704], ["Hf", 0.9442, 0.0953, 0.4239], ["O", 0.9943, 0.6337, 0.7346], ["O", 0.7032, 0.0681, 0.6785], ["Y", 0.1915, 0.3233, 0.5253], ["O", 0.4846, 0.0705, 0.607], ["O", 0.3962, 0.7888, 0.3433], ["O", 0.186, 0.1864, 0.7614], ["O", 0.8757, 0.0014, 0.6209], ["O", 0.7342, 0.97, 0.4187], ["O", 0.8774, 0.3199, 0.8036], ["Hf", 0.6381, 0.2003, 0.6622], ["O", 0.8053, 0.6123, 0.4269], ["O", 0.0909, 0.2311, 0.6067], ["O", 0.115, 0.645, 0.4568], ["O", 0.8591, 0.0162, 0.7927], ["O", 0.94, 0.9057, 0.4344], ["Y", 0.6832, 0.1925, 0.457], ["Y", 0.4077, 0.6587, 0.6538], ["O", 0.2234, 0.1324, 0.5341], ["O", 0.2539, 0.6323, 0.2485], ["Y", 0.8889, 0.2042, 0.5707], ["O", 0.4907, 0.1065, 0.7231], ["O", 0.0699, 0.111, 0.8749], ["Y", 0.6334, 0.8316, 0.7923], ["O", 0.4486, 0.3251, 0.4073], ["O", 0.3898, 0.8317, 0.495], ["Hf", 0.4971, 0.9235, 0.5617], ["O", 0.1522, 0.7879, 0.3503], ["O", 0.6318, 0.3982, 0.2872], ["O", 0.5503, 0.5901, 0.4411], ["O", 0.9794, 0.5039, 0.3673], ["O", 0.7625, 0.7599, 0.8392], ["O", 0.9844, 0.2344, 0.7176], ["O", 0.3403, 0.2489, 0.6566], ["O", 0.2438, 0.864, 0.7167], ["Y", 0.1098, 0.7607, 0.6463], ["Y", 0.8261, 0.5433, 0.339], ["Y", 0.6527, 0.2435, 0.8026], ["O", 0.6289, 0.7781, 0.3369], ["Y", 0.9435, 0.4198, 0.72], ["O", 0.2997, 0.5125, 0.5838], ["Hf", 0.1512, 0.6277, 0.3216], ["H", 0.9979, 0.6233, 0.2327], ["H", 0.4979, 0.4626, 0.2994], ["H", 0.2012, 0.5781, 0.2171], ["H", 0.6323, 0.4074, 0.247], ["H", 0.3237, 0.4212, 0.8778], ["H", 0.7758, 0.4335, 0.8904], ["H", 0.066, 0.1249, 0.915], ["H", 0.0168, 0.7803, 0.9136]]}, "structure_after_r2scan": {"lattice_angstrom": [[11.46, 0.0, 0.0], [-5.73, 9.924, 0.0], [0.0, 0.0, 23.796]], "sites_fractional": [["Mo", 0.0965, 0.6132, 0.0633], ["Se", 0.7622, 0.2785, 0.9942], ["Se", 0.7603, 0.279, 0.1346], ["Mo", 0.2629, 0.9469, 0.0638], ["Se", 0.9284, 0.6107, 0.9933], ["Se", 0.9289, 0.6138, 0.1321], ["Mo", 0.0946, 0.1127, 0.0662], ["Se", 0.7613, 0.7795, 0.9934], ["Se", 0.7649, 0.7786, 0.1337], ["Mo", 0.2617, 0.4456, 0.0645], ["Se", 0.9272, 0.1124, 0.9962], ["Se", 0.9258, 0.1106, 0.1356], ["Mo", 0.4289, 0.7795, 0.0643], ["Se", 0.0948, 0.4442, 0.9943], ["Se", 0.095, 0.4468, 0.1337], ["Mo", 0.4283, 0.2795, 0.0645], ["Se", 0.0979, 0.9507, 0.9949], ["Se", 0.0943, 0.9436, 0.1342], ["Mo", 0.5966, 0.6134, 0.0644], ["Se", 0.2598, 0.2777, 0.996], ["Se", 0.2627, 0.2801, 0.1352], ["Mo", 0.7604, 0.9436, 0.0648], ["Se", 0.4286, 0.6123, 0.9944], ["Se", 0.4299, 0.6127, 0.134], ["Mo", 0.5956, 0.1122, 0.064], ["Se", 0.2632, 0.7804, 0.9936], ["Se", 0.2619, 0.7806, 0.1333], ["Mo", 0.7612, 0.4448, 0.0637], ["Se", 0.4294, 0.114, 0.9939], ["Se", 0.4291, 0.1125, 0.134], ["Mo", 0.9296, 0.78, 0.0621], ["Se", 0.5947, 0.4458, 0.9945], ["Se", 0.5961, 0.4463, 0.1342], ["Mo", 0.9272, 0.2792, 0.0652], ["Se", 0.5952, 0.945, 0.9943], ["Se", 0.595, 0.9451, 0.1347], ["O", 0.1888, 0.5316, 0.709], ["Y", 0.854, 0.7103, 0.7311], ["O", 0.6373, 0.7757, 0.2234], ["Y", 0.7633, 0.778, 0.6071], ["O", 0.6914, 0.3615, 0.3973], ["Y", 0.4437, 0.2266, 0.5712], ["O", 0.7316, 0.3547, 0.7233], ["O", 0.705, 0.0246, 0.2916], ["O", 0.3038, 0.0825, 0.3686], ["O", 0.0417, 0.4027, 0.5204], ["Y", 0.8042, 0.905, 0.2781], ["O", 0.2061, 0.5076, 0.3645], ["O", 0.4348, 0.4891, 0.3074], ["O", 0.503, 0.3196, 0.7963], ["O", 0.4578, 0.1414, 0.4832], ["Y", 0.5156, 0.23, 0.3474], ["Y", 0.1414, 0.788, 0.7985], ["Y", 0.5967, 0.5251, 0.841], ["Y", 0.0221, 0.2506, 0.811], ["O", 0.6177, 0.3564, 0.6246], ["O", 0.9758, 0.0526, 0.3422], ["O", 0.7627, 0.8421, 0.7076], ["O", 0.8522, 0.3412, 0.6289], ["Hf", 0.0617, 0.042, 0.5794], ["O", 0.6897, 0.0904, 0.535], ["O", 0.9126, 0.2597, 0.4272], ["Hf", 0.3025, 0.1511, 0.4506], ["Y", 0.5413, 0.4402, 0.6933], ["Y", 0.3223, 0.8842, 0.4169], ["Y", 0.2772, 0.0783, 0.7116], ["Y", 0.7462, 0.7699, 0.4073], ["Y", 0.2146, 0.634, 0.5372], ["O", 0.8692, 0.7672, 0.3259], ["O", 0.6036, 0.0157, 0.8098], ["Y", 0.8125, 0.501, 0.5835], ["O", 0.7089, 0.3678, 0.5105], ["Hf", 0.8564, 0.0466, 0.7], ["O", 0.1809, 0.2416, 0.4315], ["O", 0.399, 0.3907, 0.8886], ["O", 0.0369, 0.8181, 0.8748], ["O", 0.3027, 0.7508, 0.8113], ["O", 0.5659, 0.5949, 0.6291], ["O", 0.1799, 0.9375, 0.4532], ["O", 0.3138, 0.0142, 0.8091], ["O", 0.3231, 0.7826, 0.608], ["Hf", 0.3238, 0.5916, 0.7823], ["Y", 0.504, 0.5919, 0.535], ["Hf", 0.0734, 0.4608, 0.4321], ["Y", 0.3569, 0.4564, 0.3988], ["O", 0.862, 0.6709, 0.6445], ["Y", 0.0751, 0.9324, 0.3609], ["O", 0.6657, 0.5732, 0.7578], ["O", 0.4397, 0.3825, 0.5136], ["O", 0.1363, 0.9708, 0.6408], ["O", 0.4956, 0.6485, 0.8263], ["Hf", 0.6044, 0.9425, 0.3569], ["O", 0.9871, 0.1225, 0.5113], ["O", 0.7212, 0.4261, 0.8664], ["O", 0.4776, 0.7955, 0.7321], ["Hf", 0.6353, 0.459, 0.4604], ["O", 0.5749, 0.8046, 0.5804], ["O", 0.2063, 0.4323, 0.8266], ["Y", 0.4676, 0.6817, 0.2747], ["Hf", 0.9558, 0.928, 0.8343], ["Y", 0.2086, 0.3367, 0.6853], ["O", 0.7126, 0.6055, 0.5322], ["O", 0.0312, 0.8971, 0.7678], ["O", 0.9473, 0.8589, 0.5515], ["Y", 0.3133, 0.2044, 0.834], ["Hf", 0.4337, 0.9351, 0.7655], ["Y", 0.9954, 0.757, 0.4862], ["O", 0.0373, 0.6563, 0.565], ["O", 0.3965, 0.5079, 0.7209], ["O", 0.5437, 0.0681, 0.388], ["O", 0.9917, 0.5866, 0.2686], ["O", 0.2755, 0.5163, 0.4705], ["Hf", 0.9525, 0.1022, 0.4248], ["O", 0.0083, 0.6436, 0.7334], ["O", 0.7142, 0.0779, 0.6792], ["Y", 0.2018, 0.332, 0.5257], ["O", 0.4947, 0.0797, 0.6079], ["O", 0.4015, 0.7942, 0.3418], ["O", 0.1978, 0.1957, 0.7606], ["O", 0.8861, 0.0124, 0.6207], ["O", 0.7409, 0.9755, 0.4189], ["O", 0.8901, 0.3302, 0.8033], ["Hf", 0.6493, 0.2105, 0.6622], ["O", 0.8142, 0.6192, 0.4269], ["O", 0.1019, 0.2398, 0.6067], ["O", 0.1267, 0.6543, 0.4559], ["O", 0.8732, 0.026, 0.7919], ["O", 0.9483, 0.913, 0.4349], ["Y", 0.6904, 0.1986, 0.4572], ["Y", 0.4192, 0.6675, 0.6539], ["O", 0.2331, 0.1408, 0.534], ["O", 0.2554, 0.6296, 0.2482], ["Y", 0.8984, 0.2122, 0.5703], ["O", 0.5046, 0.1177, 0.7245], ["O", 0.082, 0.1181, 0.8746], ["Y", 0.647, 0.8394, 0.7917], ["O", 0.4556, 0.3312, 0.4079], ["O", 0.4004, 0.8404, 0.4953], ["Hf", 0.5059, 0.9311, 0.5625], ["O", 0.1573, 0.7936, 0.3502], ["O", 0.6381, 0.4076, 0.2882], ["O", 0.5593, 0.5967, 0.4406], ["O", 0.9866, 0.5081, 0.3674], ["O", 0.7792, 0.7715, 0.839], ["O", 0.9961, 0.2439, 0.7176], ["O", 0.3525, 0.2588, 0.6567], ["O", 0.2585, 0.8738, 0.7163], ["Y", 0.1216, 0.7703, 0.6466], ["Y", 0.834, 0.5499, 0.3398], ["Y", 0.6643, 0.2539, 0.802], ["O", 0.6344, 0.783, 0.3367], ["Y", 0.9548, 0.4284, 0.7193], ["O", 0.3096, 0.5216, 0.584], ["Hf", 0.1569, 0.6329, 0.3223], ["H", 0.0044, 0.6361, 0.2343], ["H", 0.507, 0.4699, 0.3001], ["H", 0.1979, 0.5651, 0.2204], ["H", 0.6377, 0.4189, 0.2481], ["H", 0.3395, 0.4274, 0.8818], ["H", 0.8107, 0.4581, 0.8807], ["H", 0.0829, 0.1322, 0.9146], ["H", 0.9905, 0.7556, 0.9049]]}, "definitions": "The barrier for holes is the channel's valence edge less the insulator's, and that for electrons is the insulator's conduction edge less the channel's. By our own rule, the glass's valence edge passes over one filled level for every 20 anions, which in oxides usually puts it 0.2 to 0.7 eV under the highest, and with nitrogen can put it further. Its conduction edge passes over up to as many empty levels that are spread over fewer than ten atoms.", "run_times": ["r²SCAN and HSE06 on the channel in our DFT code, 2 runs (3 to 12 atoms): 10 to 58 s each on 16 vCPUs (AMD EPYC).", "melt, quench and vibrations of the glass with PET-MAD, 6 runs (98 atoms): 1,055 to 2,148 s each on 4 vCPUs (AMD EPYC, Intel Xeon).", "r²SCAN relaxation of the glass in our DFT code, 6 runs (98 atoms): 150 to 453 s each on 16 vCPUs (AMD EPYC, Intel Xeon).", "levels of the glass in our DFT code, once with HSE06 and twice with dielectric-dependent PBE0, 6 runs (98 atoms): 297 to 705 s each on 16 vCPUs (AMD EPYC, Intel Xeon).", "melt and quench of the film with PET-MAD, 16 runs (126 atoms): 687 to 2,467 s each on 4 vCPUs (AMD EPYC, Intel Xeon).", "relaxation of the sheet on the film with PET-MAD and D3, 16 runs (162 atoms): 299 to 613 s each on 4 vCPUs (AMD EPYC, Intel Xeon).", "r²SCAN+rVV10 relaxation of the stack in our DFT code, 16 runs (162 atoms): 86 to 252 s each on 16 vCPUs (AMD EPYC, Intel Xeon)."]}